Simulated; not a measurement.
{"material": "amorphous Ta₀.₆Ga₀.₄O₂.₁ on Si", "family": "amorphous insulators on silicon, germanium and other cubic channels", "design": {"channel": "Si", "host": "Ta", "guest": "Ga", "share": 0.4, "nitrogen": 0}, "what": "one periodic stack of amorphous Ta₀.₆Ga₀.₄O₂.₁ and Si(001), with two interfaces", "formula": "Ga15Ta23O96Si88", "method": "A stack is periodic, with two abrupt interfaces on Si(001), and has no native oxide, interlayer, hydrogen or fixed charge. The insulator has just enough extra anions to take the electrons of the faces' cut bonds. The insulator was melted and quenched between the faces by the learned potential PET-MAD, with every mass set to 25 u, under restraints that keep the channel whole, its back bonds free of anions, the anions apart and the film unpolarised. Then r²SCAN relaxed it for up to about eight steps at one k-point, with the channel's inner planes held, and lined up the two sides by the potentials at their atoms. The insulator's edges are medians over 6 cells of the glass alone, which PET-MAD quenched and r²SCAN relaxed. They are from PBE0 with 1/ε∞ of exact exchange, in one snapshot of PET-MAD's zero-point and 300 K vibrations. The channel's edges are HSE06's at r²SCAN's lattice, with the valence edge raised as spin–orbit coupling raises r²SCAN's. The code is our DFT code, but for the channel's lattice and spin–orbit shift and the glass's ε∞, which are VASP's.", "check_against_measurements": {"summary": "This method failed its check, against internal photoemission from one group on 12 channels and photoemission from seven groups on silicon. Between channels, a change in the insulator's conduction edge over the channel's valence edge was 0.68 eV off (root mean square), where 0.5 was allowed and predicting no change gives 0.70. A change of insulator was 0.69 eV off for electrons, against 0.64, and 0.87 for holes, against 0.92. Without silica, both were about twice as far off as predicting no change. Against internal photoemission, the conduction edges of insulators other than silica lay 0.5 eV too low on silicon, on average, and 0.5 eV too high on germanium. Barriers for holes were 0.7 eV too high on average, and Al₂O₃'s and HfO₂'s on silicon 0.9 to 2.3 eV too high. Nine of the alloy channels weren't compared, SiGe among them. The channel's gap, which the barrier for electrons subtracts, is unchecked, as are the density, the permittivity and the bonds.", "properties": {}}, "caveats": ["The potential feels no long-range field, and it sets where the ions near the interface end up, and so the interface's dipole. Melting eight pairs again in r²SCAN moved their mean barriers by up to 0.7 eV, and the standard errors leave that out.", "A stack has a gap if r²SCAN gives it over 0.3 eV at its one k-point. The others are averaged in, and the mean is unsound if they are the majority.", "By our own rule, a cell is partly crystallised if its cations' strongest Bragg peak is over half a perfect crystal's. Glassy ones have 0.15 to 0.4 of it, and some lie between.", "The hybrid's gaps of these glasses can miss those of real films by about 2 eV either way. Silica's is 9.9 eV against a measured 8.9 (Afanas'ev and Stesmans, 2000)."], "against_photoemission": "This very pair wasn't compared. In the check's Ta₂O₅ on Si, the barrier for holes is 0.53 eV above one group's measured value. This design may miss by another amount.", "this_stack": {"electron_barrier_ev": 0.328, "hole_barrier_ev": 4.613, "r2scan_gap_at_one_k_point_ev": 0.649}, "mean_of_all_stacks": {"electron_barrier_ev": 0.589, "hole_barrier_ev": 4.351, "percent_with_a_gap": 80.0}, "partly_crystallised": false, "strongest_bragg_peak_of_the_cations": 0.303, "mean_atom_of_the_channel_faces": {"bonds_to_insulator_anions": 2.062, "bonds_to_insulator_cations": 0.0, "bonds_along_the_face": 0.0, "share_with_under_four_bonds": 0.0}, "largest_force_left_ev_angstrom": 0.483, "quench_ps": 13.8, "structure_from_learned_potential": {"lattice_angstrom": [[10.88, 0.0, 0.0], [0.0, 10.88, 0.0], [0.0, 0.0, 32.99]], "sites_fractional": [["Si", 0.0013, 0.0165, 0.4125], ["Si", 0.2275, 0.1954, 0.4261], ["Si", 0.9699, 0.4382, 0.4144], ["Si", 0.2546, 0.7606, 0.4192], ["Si", 0.555, 0.0427, 0.4116], ["Si", 0.7505, 0.2539, 0.4017], ["Si", 0.4915, 0.5277, 0.4122], ["Si", 0.7192, 0.7074, 0.4112], ["Si", 0.1286, 0.3559, 0.372], ["Si", 0.3781, 0.128, 0.3751], ["Si", 0.1214, 0.8743, 0.3752], ["Si", 0.3693, 0.643, 0.3698], ["Si", 0.6089, 0.3832, 0.3709], ["Si", 0.876, 0.122, 0.3658], ["Si", 0.6331, 0.8746, 0.3727], ["Si", 0.8742, 0.6047, 0.3743], ["Si", 0.0033, 0.2501, 0.3278], ["Si", 0.2514, 0.9982, 0.3326], ["Si", 0.9972, 0.7444, 0.3332], ["Si", 0.2449, 0.4998, 0.332], ["Si", 0.4939, 0.25, 0.3301], ["Si", 0.7498, 0.9952, 0.3283], ["Si", 0.5026, 0.7573, 0.3297], ["Si", 0.7458, 0.4974, 0.3296], ["Si", 0.125, 0.125, 0.2886], ["Si", 0.375, 0.375, 0.2886], ["Si", 0.125, 0.625, 0.2886], ["Si", 0.375, 0.875, 0.2886], ["Si", 0.625, 0.125, 0.2886], ["Si", 0.875, 0.375, 0.2886], ["Si", 0.625, 0.625, 0.2886], ["Si", 0.875, 0.875, 0.2886], ["Si", 0.0, 0.0, 0.2473], ["Si", 0.25, 0.25, 0.2473], ["Si", 0.0, 0.5, 0.2473], ["Si", 0.25, 0.75, 0.2473], ["Si", 0.5, 0.0, 0.2473], ["Si", 0.75, 0.25, 0.2473], ["Si", 0.5, 0.5, 0.2473], ["Si", 0.75, 0.75, 0.2473], ["Si", 0.125, 0.375, 0.2061], ["Si", 0.375, 0.125, 0.2061], ["Si", 0.125, 0.875, 0.2061], ["Si", 0.375, 0.625, 0.2061], ["Si", 0.625, 0.375, 0.2061], ["Si", 0.875, 0.125, 0.2061], ["Si", 0.625, 0.875, 0.2061], ["Si", 0.875, 0.625, 0.2061], ["Si", 0.0, 0.25, 0.1649], ["Si", 0.25, 0.0, 0.1649], ["Si", 0.0, 0.75, 0.1649], ["Si", 0.25, 0.5, 0.1649], ["Si", 0.5, 0.25, 0.1649], ["Si", 0.75, 0.0, 0.1649], ["Si", 0.5, 0.75, 0.1649], ["Si", 0.75, 0.5, 0.1649], ["Si", 0.125, 0.125, 0.1237], ["Si", 0.375, 0.375, 0.1237], ["Si", 0.125, 0.625, 0.1237], ["Si", 0.375, 0.875, 0.1237], ["Si", 0.625, 0.125, 0.1237], ["Si", 0.875, 0.375, 0.1237], ["Si", 0.625, 0.625, 0.1237], ["Si", 0.875, 0.875, 0.1237], ["Si", 0.0016, 0.9993, 0.0812], ["Si", 0.2505, 0.2496, 0.0808], ["Si", 0.0073, 0.4918, 0.0817], ["Si", 0.248, 0.7506, 0.0821], ["Si", 0.505, 0.995, 0.0848], ["Si", 0.748, 0.2558, 0.0832], ["Si", 0.5014, 0.4985, 0.0806], ["Si", 0.7541, 0.7455, 0.0817], ["Si", 0.1288, 0.3692, 0.0354], ["Si", 0.3871, 0.1232, 0.0446], ["Si", 0.1242, 0.8732, 0.0385], ["Si", 0.3718, 0.6236, 0.0411], ["Si", 0.6295, 0.3764, 0.0381], ["Si", 0.8771, 0.1345, 0.0437], ["Si", 0.6242, 0.8698, 0.0424], ["Si", 0.8819, 0.6164, 0.0417], ["Si", 0.9755, 0.2639, 0.9945], ["Si", 0.2838, 0.981, 0.0048], ["Si", 0.0224, 0.7172, 0.9991], ["Si", 0.2372, 0.5193, 0.9958], ["Si", 0.5267, 0.2217, 0.0], ["Si", 0.7331, 0.0225, 0.0077], ["Si", 0.4773, 0.7668, 0.0008], ["Si", 0.7782, 0.482, 0.997], ["Ta", 0.8959, 0.8933, 0.927], ["O", 0.2716, 0.7241, 0.5522], ["O", 0.8747, 0.3718, 0.9835], ["O", 0.2511, 0.0579, 0.9639], ["Ta", 0.2274, 0.3885, 0.7343], ["Ga", 0.3565, 0.3459, 0.9269], ["Ga", 0.6483, 0.6655, 0.7128], ["O", 0.6052, 0.6189, 0.4263], ["O", 0.0458, 0.1278, 0.8677], ["Ta", 0.5963, 0.9532, 0.6345], ["O", 0.2953, 0.541, 0.708], ["O", 0.3531, 0.3129, 0.7617], ["O", 0.8529, 0.344, 0.4254], ["O", 0.4894, 0.8761, 0.5278], ["O", 0.7757, 0.9897, 0.6452], ["O", 0.1954, 0.6462, 0.4457], ["O", 0.7971, 0.2383, 0.6253], ["Ta", 0.1758, 0.0891, 0.9141], ["Ta", 0.2202, 0.4827, 0.4677], ["Ta", 0.3641, 0.9309, 0.8331], ["O", 0.1489, 0.5143, 0.8652], ["O", 0.8279, 0.5022, 0.6422], ["O", 0.1102, 0.2587, 0.7545], ["O", 0.7814, 0.9311, 0.523], ["O", 0.6745, 0.1447, 0.8176], ["O", 0.495, 0.896, 0.8638], ["O", 0.1295, 0.6204, 0.9853], ["O", 0.9534, 0.7554, 0.9571], ["O", 0.3211, 0.8116, 0.7026], ["Ga", 0.7709, 0.4854, 0.7772], ["O", 0.0513, 0.332, 0.824], ["O", 0.3928, 0.5455, 0.8346], ["O", 0.6999, 0.8979, 0.8287], ["O", 0.024, 0.5869, 0.5794], ["O", 0.8272, 0.3276, 0.7675], ["O", 0.1981, 0.5167, 0.7783], ["O", 0.5853, 0.1029, 0.8964], ["O", 0.2229, 0.5055, 0.5242], ["O", 0.6207, 0.6101, 0.8807], ["O", 0.2988, 0.8432, 0.46], ["Ga", 0.3661, 0.8606, 0.5689], ["O", 0.8914, 0.5253, 0.8143], ["O", 0.6226, 0.0547, 0.58], ["O", 0.1961, 0.419, 0.604], ["O", 0.5642, 0.3155, 0.5888], ["Ta", 0.9265, 0.7155, 0.8369], ["O", 0.2633, 0.9947, 0.8768], ["O", 0.897, 0.3388, 0.8906], ["O", 0.3933, 0.4948, 0.449], ["O", 0.8473, 0.7458, 0.7843], ["Ta", 0.4786, 0.1666, 0.5878], ["O", 0.7374, 0.5532, 0.9568], ["O", 0.0474, 0.9722, 0.9288], ["O", 0.725, 0.4943, 0.5774], ["Ga", 0.5209, 0.216, 0.6931], ["O", 0.8791, 0.1851, 0.7058], ["O", 0.4284, 0.1402, 0.8262], ["O", 0.9923, 0.9672, 0.6687], ["O", 0.0928, 0.1278, 0.4267], ["O", 0.2972, 0.4772, 0.9534], ["Ta", 0.6976, 0.3767, 0.6243], ["O", 0.9882, 0.6945, 0.6806], ["O", 0.5946, 0.361, 0.669], ["O", 0.3201, 0.1991, 0.6049], ["O", 0.2823, 0.6471, 0.625], ["Ta", 0.8896, 0.8258, 0.6651], ["Ga", 0.6567, 0.9505, 0.8814], ["Ga", 0.9118, 0.1774, 0.9043], ["O", 0.0475, 0.1941, 0.6349], ["Ga", 0.4214, 0.9382, 0.7208], ["O", 0.0119, 0.1984, 0.9506], ["O", 0.7227, 0.8244, 0.9136], ["O", 0.5867, 0.7516, 0.7567], ["Ta", 0.8485, 0.6153, 0.5813], ["O", 0.2492, 0.3125, 0.6839], ["O", 0.4431, 0.1341, 0.5305], ["Ta", 0.5564, 0.4961, 0.8473], ["O", 0.0254, 0.4409, 0.7095], ["O", 0.5406, 0.1295, 0.6455], ["O", 0.8218, 0.96, 0.9745], ["O", 0.0825, 0.7093, 0.819], ["O", 0.7852, 0.7491, 0.4535], ["O", 0.3026, 0.7738, 0.8247], ["O", 0.4643, 0.2689, 0.9594], ["O", 0.3776, 0.8741, 0.9892], ["Ta", 0.0709, 0.1655, 0.8112], ["Ga", 0.658, 0.6751, 0.9309], ["O", 0.6621, 0.3536, 0.848], ["O", 0.627, 0.8197, 0.5992], ["Ta", 0.7496, 0.1584, 0.7687], ["Ga", 0.3633, 0.142, 0.7724], ["Ta", 0.194, 0.5675, 0.5792], ["O", 0.2326, 0.3139, 0.457], ["O", 0.5478, 0.9053, 0.686], ["Ga", 0.9619, 0.3072, 0.7341], ["O", 0.3974, 0.1109, 0.7166], ["Ga", 0.9103, 0.5461, 0.6894], ["Ga", 0.1987, 0.2727, 0.6333], ["O", 0.7414, 0.9949, 0.7473], ["O", 0.5246, 0.6366, 0.6769], ["O", 0.2367, 0.2477, 0.9063], ["O", 0.2984, 0.1015, 0.4589], ["O", 0.5223, 0.9872, 0.4561], ["O", 0.2618, 0.9502, 0.5311], ["O", 0.7621, 0.7891, 0.7], ["Ta", 0.3932, 0.0117, 0.4942], ["O", 0.5218, 0.7077, 0.9591], ["O", 0.9248, 0.607, 0.8825], ["O", 0.6323, 0.1182, 0.9881], ["Ta", 0.3559, 0.6641, 0.677], ["Ta", 0.233, 0.6037, 0.8244], ["Ta", 0.9056, 0.121, 0.6546], ["O", 0.4593, 0.3572, 0.8797], ["Ga", 0.64, 0.909, 0.5507], ["Ta", 0.9806, 0.4523, 0.8599], ["O", 0.771, 0.5496, 0.7246], ["Ta", 0.5529, 0.2144, 0.8574], ["O", 0.9284, 0.8528, 0.8683], ["O", 0.6214, 0.5288, 0.7956], ["O", 0.0411, 0.7886, 0.5069], ["Ta", 0.8805, 0.8318, 0.4915], ["O", 0.8312, 0.6907, 0.5326], ["O", 0.619, 0.2137, 0.7377], ["O", 0.6584, 0.1497, 0.4232], ["Ga", 0.2032, 0.806, 0.5061], ["O", 0.4235, 0.9592, 0.7766], ["O", 0.855, 0.7585, 0.6138], ["O", 0.2168, 0.0783, 0.7973], ["O", 0.8151, 0.0446, 0.8989], ["O", 0.927, 0.1131, 0.7876], ["O", 0.4198, 0.9554, 0.6097], ["Ta", 0.7134, 0.8499, 0.7767], ["O", 0.9359, 0.9506, 0.452], ["O", 0.0439, 0.4698, 0.4567]]}, "structure_after_r2scan": {"lattice_angstrom": [[10.88, 0.0, 0.0], [0.0, 10.88, 0.0], [0.0, 0.0, 32.99]], "sites_fractional": [["Si", 0.0074, 0.0271, 0.409], ["Si", 0.234, 0.2048, 0.4224], ["Si", 0.9702, 0.4408, 0.4107], ["Si", 0.2562, 0.7683, 0.419], ["Si", 0.5614, 0.0438, 0.4124], ["Si", 0.753, 0.2569, 0.4021], ["Si", 0.4935, 0.534, 0.413], ["Si", 0.721, 0.7097, 0.4095], ["Si", 0.1307, 0.3534, 0.3716], ["Si", 0.3855, 0.1265, 0.3761], ["Si", 0.1207, 0.8752, 0.3745], ["Si", 0.369, 0.6448, 0.3704], ["Si", 0.6087, 0.3852, 0.3724], ["Si", 0.876, 0.1279, 0.3644], ["Si", 0.6344, 0.8763, 0.3727], ["Si", 0.8729, 0.6053, 0.3731], ["Si", 0.0045, 0.2517, 0.3265], ["Si", 0.2545, 0.9994, 0.3328], ["Si", 0.9968, 0.7444, 0.3324], ["Si", 0.2448, 0.5003, 0.332], ["Si", 0.4961, 0.2513, 0.3305], ["Si", 0.751, 0.9965, 0.3279], ["Si", 0.5028, 0.7586, 0.3296], ["Si", 0.7443, 0.4963, 0.3293], ["Si", 0.125, 0.125, 0.2886], ["Si", 0.375, 0.375, 0.2886], ["Si", 0.125, 0.625, 0.2886], ["Si", 0.375, 0.875, 0.2886], ["Si", 0.625, 0.125, 0.2886], ["Si", 0.875, 0.375, 0.2886], ["Si", 0.625, 0.625, 0.2886], ["Si", 0.875, 0.875, 0.2886], ["Si", 0.0, 0.0, 0.2473], ["Si", 0.25, 0.25, 0.2473], ["Si", 0.0, 0.5, 0.2473], ["Si", 0.25, 0.75, 0.2473], ["Si", 0.5, 0.0, 0.2473], ["Si", 0.75, 0.25, 0.2473], ["Si", 0.5, 0.5, 0.2473], ["Si", 0.75, 0.75, 0.2473], ["Si", 0.125, 0.375, 0.2061], ["Si", 0.375, 0.125, 0.2061], ["Si", 0.125, 0.875, 0.2061], ["Si", 0.375, 0.625, 0.2061], ["Si", 0.625, 0.375, 0.2061], ["Si", 0.875, 0.125, 0.2061], ["Si", 0.625, 0.875, 0.2061], ["Si", 0.875, 0.625, 0.2061], ["Si", 0.0, 0.25, 0.1649], ["Si", 0.25, 0.0, 0.1649], ["Si", 0.0, 0.75, 0.1649], ["Si", 0.25, 0.5, 0.1649], ["Si", 0.5, 0.25, 0.1649], ["Si", 0.75, 0.0, 0.1649], ["Si", 0.5, 0.75, 0.1649], ["Si", 0.75, 0.5, 0.1649], ["Si", 0.125, 0.125, 0.1237], ["Si", 0.375, 0.375, 0.1237], ["Si", 0.125, 0.625, 0.1237], ["Si", 0.375, 0.875, 0.1237], ["Si", 0.625, 0.125, 0.1237], ["Si", 0.875, 0.375, 0.1237], ["Si", 0.625, 0.625, 0.1237], ["Si", 0.875, 0.875, 0.1237], ["Si", 0.9997, 0.0014, 0.0816], ["Si", 0.2491, 0.2515, 0.0811], ["Si", 0.0059, 0.4939, 0.0818], ["Si", 0.2462, 0.7523, 0.0824], ["Si", 0.5026, 0.9971, 0.0847], ["Si", 0.7472, 0.2575, 0.0832], ["Si", 0.4997, 0.5004, 0.081], ["Si", 0.7523, 0.7477, 0.0821], ["Si", 0.1284, 0.3724, 0.0353], ["Si", 0.3844, 0.1266, 0.0444], ["Si", 0.1216, 0.8761, 0.0388], ["Si", 0.3704, 0.6266, 0.0416], ["Si", 0.6273, 0.3793, 0.0385], ["Si", 0.877, 0.1369, 0.0436], ["Si", 0.6224, 0.8716, 0.0424], ["Si", 0.8809, 0.621, 0.0422], ["Si", 0.9729, 0.2706, 0.9956], ["Si", 0.2798, 0.9842, 0.0056], ["Si", 0.0215, 0.7208, 0.9996], ["Si", 0.2357, 0.5248, 0.9967], ["Si", 0.5259, 0.2245, 0.0008], ["Si", 0.73, 0.0265, 0.0092], ["Si", 0.4724, 0.7721, 0.0018], ["Si", 0.7765, 0.4868, 0.9989], ["Ta", 0.8875, 0.8977, 0.9277], ["O", 0.2662, 0.7047, 0.548], ["O", 0.8715, 0.3766, 0.9837], ["O", 0.2413, 0.061, 0.9643], ["Ta", 0.2127, 0.4072, 0.732], ["Ga", 0.3587, 0.3528, 0.9287], ["Ga", 0.6278, 0.6798, 0.7073], ["O", 0.6081, 0.624, 0.4277], ["O", 0.0352, 0.1478, 0.8675], ["Ta", 0.6001, 0.923, 0.6362], ["O", 0.2707, 0.561, 0.7055], ["O", 0.3393, 0.3267, 0.7586], ["O", 0.8572, 0.3458, 0.4257], ["O", 0.4957, 0.8587, 0.5261], ["O", 0.7771, 0.9949, 0.645], ["O", 0.202, 0.6684, 0.4541], ["O", 0.7983, 0.2408, 0.6253], ["Ta", 0.1646, 0.1051, 0.9164], ["Ta", 0.2194, 0.4869, 0.4674], ["Ta", 0.3429, 0.9487, 0.8328], ["O", 0.1232, 0.5222, 0.8645], ["O", 0.8128, 0.4715, 0.6597], ["O", 0.1019, 0.2713, 0.7547], ["O", 0.7816, 0.9488, 0.5189], ["O", 0.6686, 0.1518, 0.8125], ["O", 0.4755, 0.9191, 0.8635], ["O", 0.1275, 0.6244, 0.9848], ["O", 0.9529, 0.7628, 0.9571], ["O", 0.3042, 0.8254, 0.6994], ["Ga", 0.7296, 0.4879, 0.7815], ["O", 0.0218, 0.3474, 0.8209], ["O", 0.3706, 0.5747, 0.8456], ["O", 0.6814, 0.9011, 0.8315], ["O", 0.9957, 0.596, 0.5766], ["O", 0.802, 0.3381, 0.7642], ["O", 0.2019, 0.5303, 0.7802], ["O", 0.5823, 0.1234, 0.8914], ["O", 0.1989, 0.4947, 0.5235], ["O", 0.6194, 0.6104, 0.884], ["O", 0.304, 0.8608, 0.4574], ["Ga", 0.3748, 0.8293, 0.5651], ["O", 0.859, 0.5338, 0.8155], ["O", 0.6041, 0.02, 0.5828], ["O", 0.175, 0.4196, 0.6016], ["O", 0.5868, 0.307, 0.5836], ["Ta", 0.9017, 0.7242, 0.8365], ["O", 0.2464, 0.0126, 0.8765], ["O", 0.8728, 0.344, 0.89], ["O", 0.3942, 0.5052, 0.4501], ["O", 0.8245, 0.7564, 0.7831], ["Ta", 0.4915, 0.1685, 0.5859], ["O", 0.7362, 0.5611, 0.9588], ["O", 0.0342, 0.9851, 0.9267], ["O", 0.7277, 0.524, 0.5888], ["Ga", 0.5102, 0.2022, 0.6874], ["O", 0.8787, 0.195, 0.7064], ["O", 0.4194, 0.16, 0.8224], ["O", 0.9885, 0.9773, 0.6733], ["O", 0.1039, 0.1281, 0.4263], ["O", 0.2989, 0.4845, 0.9543], ["Ta", 0.701, 0.3824, 0.6274], ["O", 0.9507, 0.7132, 0.6935], ["O", 0.5749, 0.3483, 0.6646], ["O", 0.3377, 0.2083, 0.6079], ["O", 0.2452, 0.6524, 0.6233], ["Ta", 0.8859, 0.8408, 0.6628], ["Ga", 0.6432, 0.9635, 0.8834], ["Ga", 0.9003, 0.184, 0.9052], ["O", 0.0518, 0.1931, 0.6347], ["Ga", 0.4048, 0.9455, 0.7203], ["O", 0.0084, 0.2094, 0.9498], ["O", 0.7101, 0.8337, 0.9143], ["O", 0.5702, 0.7732, 0.7499], ["Ta", 0.8208, 0.6673, 0.5787], ["O", 0.2279, 0.3286, 0.6825], ["O", 0.4467, 0.1229, 0.5325], ["Ta", 0.5337, 0.5186, 0.849], ["O", 0.0152, 0.4633, 0.7183], ["O", 0.5374, 0.1046, 0.6423], ["O", 0.8171, 0.9637, 0.9749], ["O", 0.0571, 0.7134, 0.8176], ["O", 0.7936, 0.7602, 0.4497], ["O", 0.2771, 0.7927, 0.8253], ["O", 0.466, 0.2712, 0.9593], ["O", 0.3743, 0.8798, 0.989], ["Ta", 0.059, 0.1812, 0.8111], ["Ga", 0.6535, 0.6815, 0.9337], ["O", 0.6374, 0.3751, 0.8312], ["O", 0.6866, 0.7951, 0.5903], ["Ta", 0.7448, 0.1611, 0.7637], ["Ga", 0.3475, 0.157, 0.7693], ["Ta", 0.1637, 0.5681, 0.5763], ["O", 0.2361, 0.3216, 0.4551], ["O", 0.5389, 0.9254, 0.6885], ["Ga", 0.9505, 0.3211, 0.7368], ["O", 0.379, 0.1185, 0.7139], ["Ga", 0.8883, 0.5596, 0.6998], ["Ga", 0.2001, 0.278, 0.6304], ["O", 0.7487, 0.9886, 0.7472], ["O", 0.4992, 0.6394, 0.6742], ["O", 0.2363, 0.2588, 0.9074], ["O", 0.3047, 0.1142, 0.4611], ["O", 0.5291, 0.989, 0.4578], ["O", 0.2724, 0.9323, 0.532], ["O", 0.7161, 0.7825, 0.6716], ["Ta", 0.3902, 0.0071, 0.4917], ["O", 0.514, 0.7117, 0.9596], ["O", 0.9041, 0.6176, 0.8825], ["O", 0.6305, 0.1206, 0.9882], ["Ta", 0.3332, 0.6797, 0.6721], ["Ta", 0.2116, 0.6192, 0.8266], ["Ta", 0.9078, 0.1291, 0.655], ["O", 0.4645, 0.3684, 0.8804], ["Ga", 0.6465, 0.8983, 0.5453], ["Ta", 0.9538, 0.4611, 0.86], ["O", 0.7416, 0.5709, 0.7302], ["Ta", 0.5472, 0.2305, 0.8513], ["O", 0.9152, 0.8598, 0.8679], ["O", 0.5936, 0.5735, 0.7984], ["O", 0.039, 0.8076, 0.5061], ["Ta", 0.8835, 0.8515, 0.4868], ["O", 0.8187, 0.7054, 0.5263], ["O", 0.6122, 0.1958, 0.7313], ["O", 0.6648, 0.1507, 0.4246], ["Ga", 0.2035, 0.7945, 0.5019], ["O", 0.4067, 0.9719, 0.7758], ["O", 0.9191, 0.786, 0.6118], ["O", 0.207, 0.0937, 0.798], ["O", 0.8044, 0.0508, 0.8996], ["O", 0.919, 0.1247, 0.7866], ["O", 0.4414, 0.8581, 0.6153], ["Ta", 0.6909, 0.8584, 0.7788], ["O", 0.9368, 0.9695, 0.4492], ["O", 0.0498, 0.4836, 0.4511]]}, "definitions": "The barrier for holes is the channel's valence edge less the insulator's, and that for electrons is the insulator's conduction edge less the channel's. By our own rule, the glass's valence edge passes over one filled level for every 20 anions, which in oxides usually puts it 0.2 to 0.7 eV under the highest, and with nitrogen can put it further. Its conduction edge passes over up to as many empty levels that are spread over fewer than ten atoms.", "run_times": ["r²SCAN and HSE06 on the channel's crystal in our DFT code (8 atoms): 26 s on 16 vCPUs (Intel Xeon).", "melt, quench and vibrations of the glass with PET-MAD, 6 runs (105 atoms): 2,636 to 2,889 s each on 4 vCPUs (AMD EPYC).", "r²SCAN relaxation of the glass in our DFT code, 6 runs (105 atoms): 192 to 932 s each on 16 vCPUs (AMD EPYC, Intel Xeon).", "levels of the glass in our DFT code, once with HSE06 and twice with dielectric-dependent PBE0, 6 runs (105 atoms): 303 to 545 s each on 16 vCPUs (AMD EPYC, Intel Xeon).", "melt and quench of the insulator on the channel with PET-MAD, 10 runs (222 atoms): 634 to 1,440 s each on 16 vCPUs (AMD EPYC, Intel Xeon).", "r²SCAN relaxation of the stack in our DFT code, 10 runs (222 atoms): 136 to 588 s each on 16 vCPUs (AMD EPYC, Intel Xeon)."]}